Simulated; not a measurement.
{"formula": "NbNiIrGa", "space_group": "I-4m2", "property": "orbital make-up of the electronic states", "method": {"name": "r²SCAN, with Löwdin's projections of the states", "program": "our DFT code", "known_error": "In our tests on 61 crystals, our DFT code and VASP agreed within 0.05 eV on a centre and 1 point on a share nine times in ten, but another choice of orbitals often changes a share by 10 to 60% of itself, and typically moves a centre by 0.1 eV, or by 0.3 for an early metal's d and 0.7 for a metal's p."}, "notes": ["Our DFT code projects the states on free atoms' orbitals, made orthogonal by Löwdin's method, and our own script averages over energy, so counts and shares are approximate.", "A shell's centre is the mean energy of the middle 80% of its filled states, over all its element's atoms, and its marks are the means around their 10% and 90% points. Its count includes its share of the bonds, so a formally empty shell has one too.", "Energies are from the Fermi level, and states are counted down to −12 eV, or −17 for Nb 4d, Ga 4s and Ga 4p. A shell may have gaps between its marks, so its centre is a mean and needn't be a level. Weight in a distant band can pull a mark far out, and the centre too.", "Densities of states are of both spins, and are converged to about 5%, except beside narrow peaks and in dips. Those at the Fermi level are averaged over about 0.1 eV, so beside a steep edge they take in its tail.", "The rest of the states lies in shells that aren't named, such as most elements' outer s, or in no orbital, as between the atoms. Most metals' empty p shells aren't projected on, so their neighbours' counts and shares take in part of that weight.", "These states are calculated without spin–orbit coupling, which would split Ir 5d.", "The remaining notes are on the crystal's structure and ground state.", "r²SCAN can give a metal moments that are too large, or that the real one lacks, and can choose the wrong order."], "values": {"filled_shells": {"Nb 4d": {"electrons_per_atom": 4.3, "centre_eV": -3.38, "lower_mark_eV": -6.4, "upper_mark_eV": -0.7}, "Ni 3d": {"electrons_per_atom": 8.8, "centre_eV": -2.39, "lower_mark_eV": -4.1, "upper_mark_eV": -1.1}, "Ir 5d": {"electrons_per_atom": 7.9, "centre_eV": -3.63, "lower_mark_eV": -5.5, "upper_mark_eV": -1.6}, "Ga 4s": {"electrons_per_atom": 1.1, "centre_eV": -7.99, "lower_mark_eV": -9.6, "upper_mark_eV": -3.1}, "Ga 4p": {"electrons_per_atom": 2.5, "centre_eV": -4.11, "lower_mark_eV": -6.7, "upper_mark_eV": -1.0}}, "states_at_the_fermi_level_per_eV_per_atom": 0.13, "mean_states_per_eV_per_atom_in_ranges_from_the_fermi_level": {"−1.5 to 0 eV": 0.56, "−0.3 to 0 eV": 0.23, "0 to 0.3 eV": 0.082, "0 to 1.5 eV": 0.69}, "shares_at_the_fermi_level_percent": {"Nb 4d": 25, "Ni 3d": 25, "Ir 5d": 24, "Ga 4p": 18, "the rest": 8}, "states_at_the_fermi_level_per_eV_per_atom_of_its_element": {"Nb 4d": 0.13, "Ni 3d": 0.12, "Ir 5d": 0.12, "Ga 4s": 0.001, "Ga 4p": 0.089}}, "structure": {"cell": {"a": 4.005, "c": 7.106}, "sites": [["Nb", "2a", 0, 0, 0], ["Ni", "2c", 0, 0.5, 0.25], ["Ir", "2d", 0, 0.5, 0.75], ["Ga", "2b", 0, 0, 0.5]], "relaxed_in": "r²SCAN", "starting_structure": "a calculated one from the Alexandria database"}, "ground_state": {"method": "r²SCAN", "program": "our DFT code", "energy_above_hull_meV_per_atom": 40, "magnetic_order": "ferromagnetic"}, "notes_on_the_results": {"notes": ["Within 1.5 eV of the Fermi level the density of states, per eV and atom and averaged over about 0.1 eV, is highest (1.18) at +1.15 eV. Within 1.5 eV of the Fermi level it is lowest (0.080) at +0.15 eV."]}, "run_times": {"this_property": ["Our DFT code, r²SCAN single point with density of states (4 atoms, 10×10×10 k-mesh, 19×19×19 k-mesh for the density of states, spin-polarised): 33 s on 16 vCPUs (AMD EPYC)."]}}